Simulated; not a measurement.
{"material": "amorphous W₆₈Ti₁₇Al₁₅", "family": "amorphous metals", "design": {"base": "W", "second": "Al", "second_percent": 15, "third": "Ti", "third_percent": 17, "fourth": null, "fourth_percent": 0}, "nominal_atomic_percent": {"Al": 15.0, "Ti": 17.0, "W": 68.0}, "method": "One cell of this glass, which learned potentials quenched from the melt and DFT then relaxed. One cell's values scatter about the glass's. So fast a quench leaves more disorder than a real glass has, and the composition may really crystallise or unmix. VASP then calculated the cells in r²SCAN at one k-point, without spin. A cell counts as relaxed if no force is over 0.15 eV/Å. For the moduli, our DFT code relaxed the atoms of this cell further, to a tolerance of 0.01 eV/Å, in r²SCAN at one k-point, at VASP's volume and with spin treated as in VASP. No atom moved by more than 0.03 Å. Our DFT code then relaxed the atoms again under each of six strains, at ±1%. A cell gives no moduli if an atom then moves by over 0.15 Å. One k-point is coarse for a metal, so a finer mesh could move the moduli either way. The moduli are Voigt's averages, an upper bound. Neighbours are counted within the mean of their solid-angle shells, and their means are over the atoms. The mean bond length averages each kind of bond's median. The formation energy is from the elements' crystals and molecules, whose runs had their own cutoff and k-meshes, with no correction.", "check_against_measurements": {"summary": "Against measurements on amorphous metals, this method's mean error, and its root-mean-square error in a change, were: density 3% high and 9% (31 cases); Young's modulus 9% low and 17% (58 cases, and 2 with no value). Over amorphous materials of all sorts, they were 1% high and 2% for 50 bond lengths, and 1% high and 13% for 53 coordination numbers. No formation energy or thermal conductivity was compared. Magnetisations were compared almost only for alloys rich in Fe, Co and Ni. The spins start parallel, so a dilute alloy can keep a moment here and really be no ferromagnet, as Co₄₅Y₅₅ did, with 0.12 T. Moduli for which DFT relaxed the atoms under strain, as here, weren't compared with measurements. In those that were, a learned potential proposed how the atoms shift, which relaxes them less fully, and so gives stiffer values. So this record's method is probably further below measured moduli, on average, than that comparison shows.", "properties": {"density": {"bar": "missed, with an error in a change of 9%, against a bar of 5.5% and 80% for predicting no change", "least_change_taken_as_resolved": "10%"}, "Young's modulus": {"bar": "unchecked", "least_change_taken_as_resolved": "22%"}}}, "atoms_in_the_cell": {"Al": 16, "Ti": 17, "W": 70}, "density_g_per_cm3": 14.011, "youngs_modulus_gpa": 123.506, "mean_coordination": 12.66, "mean_bond_length_angstrom": 2.866, "formation_energy_ev_per_atom": 0.22, "bulk_modulus_gpa": 210.882, "shear_modulus_gpa": 44.034, "failures": [], "structure_from_the_learned_potential": {"cubic_cell_side_angstrom": 11.881, "positions_angstrom": {"Al": [[10.386, 0.065, 6.564], [0.335, 8.991, 5.147], [4.019, 3.502, 7.404], [6.863, 4.327, 6.679], [8.998, 10.955, 8.427], [5.177, 1.317, 3.923], [5.849, 7.36, 0.066], [6.156, 2.537, 8.736], [2.909, 7.913, 6.61], [10.701, 3.281, 8.983], [9.406, 10.929, 11.241], [1.389, 0.54, 7.771], [10.754, 9.507, 1.226], [0.173, 4.991, 7.114], [3.771, 6.692, 4.128], [6.537, 11.808, 8.228]], "Ti": [[11.174, 0.563, 9.354], [1.575, 3.016, 8.387], [10.402, 4.607, 11.489], [7.929, 11.768, 5.818], [6.445, 7.972, 2.7], [9.641, 9.114, 6.275], [8.804, 4.808, 3.982], [11.708, 2.377, 6.51], [8.084, 5.694, 1.398], [8.161, 4.139, 9.2], [2.637, 5.758, 8.064], [6.195, 3.176, 2.091], [7.523, 0.736, 0.658], [7.595, 6.742, 7.989], [3.476, 8.018, 1.646], [1.946, 5.092, 2.942], [0.699, 11.574, 5.255]], "W": [[10.688, 7.078, 0.105], [2.625, 10.515, 6.558], [3.238, 3.943, 10.072], [4.499, 10.043, 8.241], [1.23, 6.485, 5.064], [4.634, 0.899, 1.372], [4.752, 3.801, 4.801], [10.268, 1.765, 11.608], [3.487, 6.419, 10.936], [8.0, 3.385, 11.737], [5.776, 1.72, 6.385], [0.013, 10.147, 7.882], [0.193, 7.612, 7.525], [11.482, 9.151, 10.269], [1.648, 1.127, 1.317], [6.903, 9.563, 9.917], [10.473, 0.372, 1.927], [5.136, 11.175, 5.766], [0.933, 10.437, 2.552], [5.761, 4.796, 11.531], [0.742, 2.978, 10.975], [6.249, 5.707, 3.997], [4.09, 9.044, 10.844], [0.707, 5.89, 9.932], [7.983, 6.276, 10.639], [1.337, 5.695, 0.532], [3.994, 0.888, 8.336], [10.203, 6.081, 8.745], [1.422, 8.526, 0.069], [0.334, 11.367, 11.679], [7.955, 7.085, 5.339], [5.458, 2.23, 11.135], [4.965, 7.6, 8.676], [5.261, 8.497, 5.549], [7.523, 9.671, 4.517], [2.141, 4.035, 5.549], [8.27, 10.288, 2.016], [9.853, 1.767, 4.585], [9.515, 4.281, 6.621], [7.087, 9.382, 7.239], [2.742, 1.216, 10.808], [5.951, 9.941, 0.661], [7.427, 2.764, 4.665], [5.48, 5.15, 8.974], [10.213, 10.673, 3.911], [11.432, 4.135, 4.498], [8.163, 1.197, 10.025], [4.789, 5.953, 6.48], [5.351, 10.557, 3.103], [5.068, 11.61, 10.6], [0.522, 1.705, 3.758], [8.369, 8.41, 0.235], [0.248, 3.282, 1.675], [3.068, 2.632, 3.076], [3.238, 3.5, 0.701], [3.077, 10.734, 0.806], [2.97, 9.295, 4.148], [7.637, 0.533, 3.265], [4.639, 5.498, 1.915], [9.433, 7.816, 3.049], [10.912, 5.559, 2.344], [9.251, 8.405, 9.254], [2.164, 10.793, 9.745], [2.18, 8.287, 9.124], [9.317, 2.952, 2.141], [0.359, 7.807, 2.686], [2.946, 11.823, 3.632], [10.548, 6.6, 5.341], [2.898, 1.532, 5.819], [8.565, 1.935, 7.458]]}}, "structure_relaxed_by_dft": {"cubic_cell_side_angstrom": 11.871, "positions_angstrom": {"Al": [[10.35, 0.079, 6.518], [0.36, 9.012, 5.126], [4.046, 3.535, 7.415], [6.88, 4.357, 6.677], [8.975, 10.948, 8.4], [5.219, 1.274, 3.973], [5.835, 7.306, 11.842], [6.131, 2.618, 8.849], [2.905, 7.904, 6.58], [10.691, 3.261, 8.953], [9.411, 10.882, 11.203], [1.432, 0.583, 7.794], [10.717, 9.486, 1.195], [0.188, 4.999, 7.099], [3.826, 6.641, 4.116], [6.524, 11.859, 8.315]], "Ti": [[11.175, 0.522, 9.344], [1.579, 3.059, 8.411], [10.356, 4.59, 11.438], [7.863, 11.779, 5.802], [6.413, 7.897, 2.649], [9.6, 9.051, 6.309], [8.791, 4.837, 3.871], [11.713, 2.386, 6.518], [7.968, 5.65, 1.352], [8.21, 4.192, 9.093], [2.644, 5.744, 8.078], [6.192, 3.168, 2.069], [7.545, 0.689, 0.682], [7.589, 6.831, 7.962], [3.521, 7.965, 1.659], [1.973, 5.096, 2.91], [0.722, 11.629, 5.274]], "W": [[10.675, 7.081, 0.039], [2.62, 10.506, 6.566], [3.419, 3.834, 10.015], [4.473, 10.103, 8.284], [1.27, 6.501, 5.032], [4.567, 0.847, 1.432], [4.747, 3.767, 4.823], [10.29, 1.736, 11.612], [3.429, 6.406, 10.872], [7.985, 3.331, 11.614], [5.798, 1.737, 6.459], [0.026, 10.161, 7.828], [0.203, 7.63, 7.464], [11.497, 9.135, 10.212], [1.609, 1.138, 1.362], [6.846, 9.584, 9.934], [10.407, 0.318, 1.977], [5.098, 11.182, 5.848], [0.867, 10.42, 2.591], [5.734, 4.728, 11.517], [0.721, 3.023, 10.975], [6.304, 5.604, 4.012], [4.061, 9.0, 10.832], [0.708, 5.954, 9.924], [8.023, 6.266, 10.628], [1.262, 5.678, 0.532], [3.987, 0.998, 8.457], [10.173, 6.134, 8.654], [1.413, 8.512, 0.115], [0.354, 11.313, 11.719], [7.934, 7.1, 5.33], [5.45, 2.121, 11.213], [4.891, 7.629, 8.643], [5.287, 8.443, 5.555], [7.537, 9.636, 4.521], [2.161, 4.071, 5.538], [8.246, 10.241, 2.018], [9.924, 1.767, 4.477], [9.531, 4.33, 6.521], [7.042, 9.423, 7.262], [2.639, 1.205, 10.839], [5.929, 9.873, 0.7], [7.433, 2.764, 4.651], [5.524, 5.24, 8.973], [10.203, 10.613, 3.943], [11.435, 4.191, 4.493], [8.257, 1.215, 9.988], [4.808, 5.958, 6.473], [5.342, 10.499, 3.14], [4.978, 11.521, 10.673], [0.629, 1.831, 3.852], [8.323, 8.37, 0.264], [0.187, 3.278, 1.637], [3.086, 2.61, 3.084], [3.246, 3.449, 0.692], [3.038, 10.693, 0.876], [2.985, 9.279, 4.157], [7.651, 0.53, 3.257], [4.696, 5.505, 1.875], [9.412, 7.801, 3.013], [10.891, 5.539, 2.309], [9.227, 8.426, 9.263], [2.151, 10.776, 9.76], [2.143, 8.268, 9.115], [9.241, 2.957, 2.039], [0.327, 7.791, 2.645], [2.941, 11.824, 3.654], [10.575, 6.619, 5.31], [2.994, 1.56, 5.832], [8.517, 1.95, 7.415]]}}, "run_times": ["tight r²SCAN relaxation in our DFT code, 6 runs (97 to 103 atoms): 26 to 238 s each on 16 vCPUs (AMD EPYC).", "r²SCAN relaxations in our DFT code at a strain of each sign, 22 runs (97 to 103 atoms): 44 to 155 s each on 16 vCPUs (AMD EPYC, Intel Xeon)."]}